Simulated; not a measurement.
{"material": "amorphous Ge₁₉Te₈₁", "nominal_atomic_percent": {"Ge": 19.0, "Te": 81.0}, "how_its_cells_were_made": "A learned potential (a NEP) cooled 6 melts of about 100 atoms (starting temperature 1200 K) at 0.7 K/ps, under 0.3 GPa, and another, PET-MAD, annealed them. VASP, in r²SCAN+rVV10 without spin, then relaxed each glass's atoms and volume at 0 K. The melts were cooled under a load, which was chosen to bring six trial glasses near their measured densities. So fast a quench leaves more disorder than a real glass has, and the composition may really crystallise or unmix.", "cell": "Number 4 of 6. One cell's values scatter about the glass's.", "atoms_in_the_cell": {"Ge": 19, "Te": 81}, "structure": {"method": "A learned potential's quench, last relaxed in r²SCAN+rVV10 by our DFT code.", "cubic_cell_side_angstrom": 15.263, "positions_angstrom": {"Ge": [[10.24, 12.45, 15.15], [3.55, 4.97, 12.44], [11.37, 11.35, 11.27], [3.21, 5.53, 7.45], [6.47, 1.49, 5.0], [0.84, 12.25, 2.19], [7.3, 0.05, 1.41], [4.31, 8.47, 11.82], [13.95, 11.12, 14.26], [11.03, 4.85, 12.54], [12.88, 7.69, 7.52], [12.52, 6.18, 3.33], [6.35, 7.22, 14.53], [7.85, 13.37, 3.06], [14.93, 5.55, 13.93], [1.47, 3.04, 9.96], [8.47, 13.93, 7.4], [9.25, 7.34, 1.7], [13.96, 13.35, 13.19]], "Te": [[0.25, 7.61, 0.47], [14.63, 3.66, 0.6], [15.02, 4.99, 9.72], [12.73, 2.98, 11.96], [2.99, 10.75, 2.17], [11.65, 13.86, 12.0], [2.06, 3.45, 1.31], [11.5, 1.11, 14.46], [9.11, 3.39, 7.55], [9.02, 7.27, 14.36], [8.21, 13.4, 13.66], [2.12, 7.28, 11.23], [11.22, 11.06, 6.09], [10.35, 6.41, 10.5], [8.87, 4.95, 2.76], [5.15, 1.21, 2.78], [12.92, 2.52, 5.89], [13.08, 10.11, 9.79], [5.73, 13.38, 0.27], [5.73, 0.92, 9.15], [1.65, 14.36, 0.77], [13.81, 11.2, 1.6], [10.99, 12.86, 8.13], [11.44, 8.45, 2.57], [6.3, 8.14, 5.83], [9.2, 11.31, 2.05], [3.66, 4.48, 5.11], [13.86, 9.47, 5.67], [13.83, 15.19, 3.22], [2.51, 10.97, 5.8], [14.32, 0.01, 10.03], [1.04, 1.27, 3.38], [5.99, 6.4, 11.99], [0.96, 8.14, 4.65], [12.34, 6.31, 14.3], [1.3, 2.54, 12.52], [3.14, 13.63, 9.14], [5.89, 6.28, 2.91], [7.12, 8.76, 2.29], [7.54, 11.47, 6.9], [15.21, 6.06, 2.92], [3.44, 0.86, 12.89], [11.52, 4.16, 2.03], [6.08, 12.17, 4.64], [8.9, 10.82, 10.53], [10.83, 14.63, 1.26], [7.68, 10.77, 12.98], [14.47, 0.02, 14.85], [6.24, 3.83, 6.16], [5.21, 7.16, 8.16], [0.7, 6.33, 7.38], [8.86, 4.04, 13.82], [10.29, 8.84, 7.62], [9.69, 14.19, 4.82], [12.56, 2.79, 9.11], [0.59, 13.27, 11.4], [4.92, 12.47, 11.1], [7.21, 14.09, 10.13], [5.75, 4.79, 0.42], [0.61, 12.77, 4.76], [2.49, 11.32, 13.34], [11.52, 10.18, 13.74], [5.51, 2.69, 12.79], [0.35, 9.45, 12.97], [11.92, 5.69, 5.81], [5.1, 9.98, 9.75], [5.45, 14.97, 6.62], [3.87, 3.95, 9.49], [8.23, 4.69, 9.78], [3.05, 5.9, 0.04], [8.95, 7.1, 5.83], [1.5, 11.56, 8.35], [10.32, 1.13, 8.64], [13.44, 15.05, 5.95], [12.91, 8.01, 11.9], [0.97, 1.02, 8.37], [0.27, 3.29, 5.3], [9.05, 1.58, 4.36], [9.09, 1.39, 13.02], [4.36, 9.38, 14.3], [3.98, 13.39, 2.57]]}}, "density": {"method": "The volume that VASP's r²SCAN+rVV10 gave after the learned potential's quench.", "known_error": "It was about 4% under the measured density in 32 chalcogenide glasses and films.", "g_per_cm3": 5.47}, "thermal_conductivity": {"method": "Calculated by the harmonic theory of Allen and Feldman, in r²SCAN+rVV10 without spin, by our plane-wave PAW DFT code. That relaxed the cell's atoms again at its volume, to 0.003 eV/Å, and found its force constants by perturbation theory, at 300 eV and Γ. They were interpolated to 4×4×4 wavevectors, with the long-ranged forces of the Born charges. A mode's diffusivity sums its couplings to the others by the heat flux, and we gave that sum's delta function a Gaussian's standard deviation of 0.26 meV, which is four spacings of the lower half of the modes. The modes have Bose–Einstein statistics, and the structure is frozen at every temperature. Anharmonicity, the long free paths of sound waves, any electrons' heat and a film's interfaces are left out.", "known_error": "It usually reads low, and it failed its check on changes. For about 35 chalcogenide glasses and films at room temperature, it gave a median of about 0.75 of the measured value, and 0.6 to 1.15 for eight in ten. Most bulk selenides read about 0.7, as did Ge₂Sb₂Te₅, the best-measured film, while one laboratory's films and two Te-rich glasses mostly read high. It followed the changes among bulk Ge–Ga–Se glasses, but among like tellurides it did worse than assuming none. Other temperatures are unchecked, and many such glasses soften or crystallise below 600 K.", "at_300_k_w_per_m_k": 0.129, "along_x_y_and_z_at_300_k_w_per_m_k": [0.139, 0.122, 0.127], "by_temperature_w_per_m_k": {"100 K": 0.123, "150 K": 0.127, "200 K": 0.128, "250 K": 0.129, "300 K": 0.129, "400 K": 0.13, "500 K": 0.13, "600 K": 0.13}}, "dielectric_response": {"method": "Perturbation theory in r²SCAN+rVV10 by our DFT code, on one shifted k-point, with the ions' part from the harmonic modes at Γ. One soft mode can dominate that part in a cell.", "known_error": "These weren't checked against measurements, and defect levels in a quenched cell's gap can inflate them. In 99 chalcogenide cells the electronic constant was a median 6% above that of a method in VASP, and the static one 9%. In this cell, the program warned that the k-points may be too few for this response.", "electronic_dielectric_constant": 18.5, "static_dielectric_constant": 41.9, "mean_born_charges_e": {"Ge": 2.05, "Te": -0.48}}, "run_times": ["r²SCAN+rVV10 relaxation, perturbation theory with a field and Allen–Feldman sums in our DFT code (100 atoms): 3,172 s on 16 vCPUs (AMD EPYC)."]}